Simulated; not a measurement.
{"formula": "Zr6Cu16Al7", "space_group": "Fm-3m", "property": "orbital make-up of the electronic states", "method": {"name": "r²SCAN, with Löwdin's projections of the states", "program": "our DFT code", "known_error": "In our tests on 61 crystals, our DFT code and VASP agreed within 0.05 eV on a centre and 1 point on a share nine times in ten, but another choice of orbitals often changes a share by 10 to 60% of itself, and typically moves a centre by 0.1 eV, or by 0.3 for an early metal's d and 0.7 for a metal's p."}, "notes": ["Our DFT code projects the states on free atoms' orbitals, made orthogonal by Löwdin's method, and our own script averages over energy, so counts and shares are approximate.", "A shell's centre is the mean energy of the middle 80% of its filled states, over all its element's atoms, and its marks are the means around their 10% and 90% points. Its count includes its share of the bonds, so a formally empty shell has one too.", "Energies are from the Fermi level, and states are counted down to −12 eV, or −17 for Zr 4d and Al 3p. A shell may have gaps between its marks, so its centre is a mean and needn't be a level. Weight in a distant band can pull a mark far out, and the centre too.", "Densities of states are of both spins, and are converged to about 5%, except beside narrow peaks and in dips. Those at the Fermi level are averaged over about 0.1 eV, so beside a steep edge they take in its tail.", "The rest of the states lies in shells that aren't named, such as most elements' outer s, or in no orbital, as between the atoms. Most metals' empty p shells aren't projected on, so their neighbours' counts and shares take in part of that weight."], "structure": {"cell": {"a": 11.868}, "sites": [["Zr", "24e", 0.2934, 0, 0], ["Cu", "32f", 0.1195, 0.1195, 0.1195], ["Cu", "32f", 0.3283, 0.3283, 0.3283], ["Al", "4a", 0, 0, 0], ["Al", "24d", 0, 0.25, 0.25]], "relaxed_in": "r²SCAN", "starting_structure": "a calculated one from the Materials Project"}, "values": {"filled_shells": {"Zr 4d": {"electrons_per_atom": 3.1, "centre_eV": -2.04, "lower_mark_eV": -5.3, "upper_mark_eV": -0.3}, "Cu 3d": {"electrons_per_atom": 9.7, "centre_eV": -3.6, "lower_mark_eV": -4.7, "upper_mark_eV": -2.5}, "Al 3p": {"electrons_per_atom": 2.8, "centre_eV": -3.29, "lower_mark_eV": -6.5, "upper_mark_eV": -0.6}}, "states_at_the_fermi_level_per_eV_per_atom": 0.39, "mean_states_per_eV_per_atom_in_ranges_from_the_fermi_level": {"−1.5 to 0 eV": 0.54, "−0.3 to 0 eV": 0.42, "0 to 0.3 eV": 0.37, "0 to 1.5 eV": 0.47}, "shares_at_the_fermi_level_percent": {"Zr 4d": 52, "Al 3p": 18, "Cu 3d": 15, "the rest": 14}, "states_at_the_fermi_level_per_eV_per_atom_of_its_element": {"Zr 4d": 0.98, "Cu 3d": 0.11, "Al 3p": 0.29}}, "ground_state": {"method": "r²SCAN", "program": "our DFT code", "energy_above_hull_meV_per_atom": 0, "magnetic_order": "none"}, "notes_on_the_results": {"notes": ["Within 1.5 eV of the Fermi level the density of states, per eV and atom and averaged over about 0.1 eV, is highest (0.83) at −1.25 eV. It stays above half of that from −2.18 to −0.18 eV, which reaches beyond those 1.5 eV. Within 1.5 eV of the Fermi level it is lowest (0.26) at +0.30 eV."]}, "run_times": {"this_property": ["Our DFT code, r²SCAN single point with density of states (29 atoms, 5×5×5 k-mesh, 10×10×10 k-mesh for the density of states): 48 s on 16 vCPUs (AMD EPYC)."]}}